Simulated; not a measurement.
{"formula": "Pa2SnS6", "space_group": "C2/c", "property": "effective masses", "method": {"name": "r²SCAN+rVV10 without spin–orbit coupling or phonons, as the bare bands' conductivity masses, averaged over each edge's carriers at 300 K", "program": "The DFT code and BoltzTraP2 26.3.1"}, "notes": ["A carrier's mass is the harmonic mean over directions.", "The distance to the next band is the least at one k-point, among the states within 0.1 eV of the edge.", "In reality an actinide's 5f bands are much changed by spin–orbit coupling and by correlation, which are left out, so the figures for any edge that is made of them are only a rough guide.", "Coordinates of k are in the reciprocal axes of the conventional cell.", "The remaining notes are on the crystal's structure and ground state.", "Few compounds of Pa have been made, so a missing competing phase is likelier than usual.", "The gap in r²SCAN+rVV10 is typically 20 to 30% too narrow, by our tests.", "With spin–orbit coupling a gap in r²SCAN+rVV10 is usually too narrow, so it needn't be nearer the real one than the gap without."], "caution": "Some of these results are doubtful; see the notes after them.", "structure": {"cell": {"a": 13.001, "b": 12.066, "c": 6.836, "beta": 108.73}, "sites": [["Pa", "8f", 0.2292, 0.0866, 0.4553], ["Sn", "4e", 0, 0.6149, 0.25], ["S", "8f", 0.1324, 0.4522, 0.1569], ["S", "8f", 0.1279, 0.0762, 0.063], ["S", "8f", 0.1364, 0.2547, 0.5718]], "relaxed_in": "r²SCAN+rVV10", "starting_structure": "a calculated one from the Alexandria database"}, "values": {"electron_mass_mₑ": 9.4, "electron_masses_by_direction_mₑ": {"at 5° from the normal to the ab plane": 5.2, "at 5° from a": 10, "along b": 32}, "electron_density_of_states_mass_mₑ": 10, "effective_density_of_conduction_states_at_300_K_per_cm3": 7.9e+20, "conduction_bottom_at": "near k = (0.43, 0.05, 0.11)", "distance_to_the_next_conduction_band_eV": 0.0, "hole_mass_mₑ": 1.4, "hole_masses_by_direction_mₑ": {"at 16° from a": 0.64, "at 16° from the normal to the ab plane": 2.6, "along b": 5.9}, "hole_density_of_states_mass_mₑ": 2.2, "effective_density_of_valence_states_at_300_K_per_cm3": 8.1e+19, "valence_top_at": "Γ", "distance_to_the_next_valence_band_eV": 0.12}, "ground_state": {"method": "r²SCAN+rVV10", "program": "dft", "energy_above_hull_meV_per_atom": 89, "magnetic_order": "none"}, "notes_on_the_results": {"notes": ["The remaining notes are on the crystal's structure and ground state.", "The crystal's relaxation moved far from the starting structure."], "on_the_method": {"known_error": "We have no test on bands as narrow as its electrons', whose masses depend strongly on the functional, and whose real carriers often hop as small polarons."}}, "run_times": {"this_property": ["r²SCAN+rVV10 single point with band energies, 5 runs (18 atoms, 24 k-points): from 11 s (bands at 39 k-points) to 83 s (bands at 320 k-points) on 16 vCPUs (Intel Xeon), summing to 3.5 min.", "r²SCAN+rVV10 single point with band energies (18 atoms, 24 k-points, bands at 1 k-point): 21 s on 4 vCPUs (Intel Xeon).", "BoltzTraP2, band interpolation and Boltzmann transport (18 atoms, 19 bands, 534 irreducible k-points): 6 s on 4 vCPUs (AMD EPYC).", "Together these used 59 vCPU-minutes."]}}